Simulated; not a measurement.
{"formula": "TiTe2", "space_group": "R-3m", "property": "electron–phonon coupling and superconductivity", "method": {"name": "Harmonic phonons and their coupling to the electrons by linear response in PBEsol, with spin–orbit coupling, and then the isotropic Eliashberg equations, with an assumed μ* of 0.13, the conventional value (arXiv:cond-mat/9604124), which we take at the phonons' root mean square energy", "program": "dft", "known_error": "In our tests on 11 heavy superconductors it gave 0.4 to 3.4 times the measured transition temperatures, and typically 0.8 times."}, "notes": ["The mesh of phonons stands for a supercell 13 Å wide. The electrons' smearing of 0.4 eV, with which the phonons were calculated, can hide a weak charge-density wave. For the sums over the Fermi surface, the phonons and their coupling were interpolated onto a much denser mesh.", "Our own script gets the gap at 0 K, which is Δ and not 2Δ, from the isotropic transition by Mitrović's fit, the coherence length from that gap, and the penetration depth from λ and the plasma energy, as means over directions for a crystal without defects.", "It's in PBEsol since we don't run r²SCAN's linear response with spin–orbit coupling."], "caution": "Some of these results are doubtful; see the notes after them.", "values": {"electron_phonon_coupling_lambda": 0.45, "lambda_by_the_element_that_moves": {"Ti": 0.17, "Te": 0.28}, "three_lowest_branches_share_of_lambda_percent": 33, "most_strongly_coupled_share_of_the_zone_that_gives_half_of_lambda_percent": 23, "superconducting_temperature_K": 0.48, "superconducting_temperature_at_other_mu_star_K": {"0.10": 0.95, "0.16": 0.2}, "superconducting_temperature_anisotropic_K": 0.58, "superconducting_temperature_by_mcmillans_formula_K": 0.6, "superconducting_temperature_by_allen_and_dynes_formula_K": 0.61, "superconducting_gap_meV": 0.073, "london_penetration_depth_nm": 70, "coherence_length_nm": 960, "sommerfeld_coefficient_with_phonon_enhancement_mJ_per_K2_per_mol_of_formula_units": 5.2, "states_of_both_spins_at_fermi_level_per_eV_per_atom": 0.51, "plasma_energy_eV": 3.4, "root_mean_square_fermi_speed_1e6_m_per_s": 0.48, "coupling_weighted_logarithmic_mean_phonon_energy_meV": 12, "coupling_weighted_root_mean_square_phonon_energy_meV": 16, "lambda_times_mean_square_phonon_energy_meV2": 120, "phonon_energy_below_which_half_of_lambda_lies_meV": 15, "highest_phonon_energy_meV": 35}, "structure": {"cell": {"a": 3.766, "c": 20.709}, "sites": [["Ti", "3a", 0, 0, 0], ["Te", "6c", 0, 0, 0.2507]], "relaxed_in": "r²SCAN+rVV10", "starting_structure": "a calculated one from the Alexandria database"}, "ground_state": {"method": "r²SCAN+rVV10", "program": "dft", "energy_above_hull_meV_per_atom": 12, "magnetic_order": "none"}, "notes_on_the_results": {"notes": ["The values aren't for the structure given, but for the one to which it relaxes again in PBEsol without dispersion forces or spin–orbit coupling, where its volume is 5.9% smaller.", "The anisotropic transition temperature is from equations that let the gap vary over the Fermi surface, and follow the density of states away from the Fermi level. At a quarter of that temperature, the middle 90% of the states at the Fermi level have gaps of 0.054 to 0.106 meV, a spread of 64% of their mean. With a transition under 1 K, that spread is unsure, and isn't among the values.", "With an eighth of the points on the mesh for the Fermi surface, λ comes out 4% higher, and the transition 0.1 K higher. The full mesh's density of states is within 3% of the converged one. The phonons' own mesh wasn't refined. The phonons were calculated directly at none of the wavevectors that would double the primitive cell, so an instability there could be missed.", "The remaining notes are on the crystal's structure and ground state.", "The crystal's relaxation began in space group C2/m with 3 atoms in the primitive cell, and ended within 0.03 Å of the higher symmetry of space group R-3m.", "The crystal lies 12 meV per atom above another structure of this formula, in space group P-3m1."]}, "run_times": {"this_property": ["PBEsol single point (3 atoms, 108 k-points): 4 s on 4 vCPUs (Intel Xeon).", "PBEsol relaxation, 2 runs (3 atoms): 13 s (500 k-points, 7 steps) and 16 s (2,916 k-points, 6 steps) on 4 vCPUs.", "PBEsol+SOC DFPT electron–phonon coupling with its ground state, Boltzmann resistivity and Eliashberg equations (3 atoms, 675 k-points, 25-point q-mesh, 12,800-point fine k- and q-mesh): 44 min on 60 vCPUs (Intel Xeon).", "Together these used 44 vCPU-hours."]}}